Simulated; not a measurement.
{"formula": "Sb2Se3", "space_group": "P2_1/c", "property": "effective masses", "method": {"name": "r²SCAN+rVV10 without spin–orbit coupling or phonons, as the bare bands' conductivity masses, averaged over each edge's carriers at 300 K", "program": "The DFT code and BoltzTraP2 26.3.1", "known_error": "In our tests against HSE06 with spin–orbit coupling, r²SCAN's mean masses were 8% off for the electrons of 12 semiconductors and 13% off for the holes of nine, which were mostly too light."}, "notes": ["A carrier's mass is the harmonic mean over directions.", "The distance to the next band is the least at one k-point, among the states within 0.1 eV of the edge.", "Spin–orbit coupling on its heavy atoms can change the masses markedly.", "Coordinates of k are in the reciprocal axes of the conventional cell.", "The remaining notes are on the crystal's structure and ground state.", "Without spin–orbit coupling, a narrow gap in r²SCAN+rVV10 of a compound of Sb, Te, Hg or Tl can be too wide as well as too narrow."], "caution": "The crystal's structure or ground state is in some doubt; see the notes after the results.", "values": {"electron_mass_mₑ": 0.5, "electron_masses_by_direction_mₑ": {"at 4° from the normal to the bc plane": 0.3, "along b": 0.65, "at 4° from c": 0.95}, "electron_mass_within_layers_mₑ": 0.45, "electron_density_of_states_mass_mₑ": 0.5, "effective_density_of_conduction_states_at_300_K_per_cm3": 8.7e+18, "conduction_bottom_at": "Γ", "distance_to_the_next_conduction_band_eV": 0.15, "hole_mass_mₑ": 0.63, "hole_masses_by_direction_mₑ": {"at 27° from a": 0.32, "along b": 1.1, "at 26° from [101]": 1.5}, "hole_mass_within_layers_mₑ": 0.52, "hole_density_of_states_mass_mₑ": 1.2, "effective_density_of_valence_states_at_300_K_per_cm3": 3.4e+19, "valence_top_at": "near k = (0.25, 0, −0.26)", "distance_to_the_next_valence_band_eV": 0.16}, "measured": ["Measured on Sb2Se3 (Pnma): electron mass 2.2 m_e."], "structure": {"cell": {"a": 4.282, "b": 10.232, "c": 13.724, "beta": 107.64}, "sites": [["Sb", "4e", 0.0932, 0.1746, 0.4886], ["Sb", "4e", 0.3639, 0.1816, 0.76], ["Se", "4e", 0.0968, 0.606, 0.6015], ["Se", "4e", 0.3455, 0.0909, 0.345], ["Se", "4e", 0.4089, 0.7021, 0.3798]], "relaxed_in": "r²SCAN+rVV10", "starting_structure": "a calculated one from the Open Quantum Materials Database"}, "ground_state": {"method": "r²SCAN+rVV10", "program": "dft", "energy_above_hull_meV_per_atom": 25, "magnetic_order": "none"}, "notes_on_the_results": {"notes": ["The remaining notes are on the crystal's structure and ground state.", "The crystal lies 25 meV per atom above another structure of this formula, a measured one (COD 1537807) in space group Pnma, whose strongest bonds, judged by their lengths, form chains."]}, "run_times": {"this_property": ["r²SCAN+rVV10 single point with band energies, 6 runs (20 atoms, 20 k-points): from 15 s (bands at 36 k-points) to 66 s (bands at 320 k-points) on 16 vCPUs (AMD EPYC), summing to 4.9 min.", "r²SCAN+rVV10 single point with band energies (20 atoms, 20 k-points, bands at 1 k-point): 24 s on 4 vCPUs (AMD EPYC).", "BoltzTraP2, band interpolation and Boltzmann transport (20 atoms, 8 bands, 753 irreducible k-points): 12 s on 4 vCPUs (AMD EPYC).", "Together these used 80 vCPU-minutes."]}}